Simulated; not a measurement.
{"formula": "Y2Mn5B4", "space_group": "Fmmm", "property": "electric field gradients and quadrupole couplings", "method": {"name": "r²SCAN", "program": "dft", "known_error": "In our tests on 74 crystals, none a known magnet or with a U, 83 quadrupole couplings lay typically 10% from the measured ones, but small ones can be far off, and in four salts with nearly degenerate d orbitals Fe's Mössbauer splittings were mostly 1.6 to 3 times too large."}, "notes": ["The gradients are for atoms at rest. Vzz is the tensor's principal value of largest size. A coupling is the size of eQVzz/h, for the isotope's tabulated quadrupole moment Q (Stone, IAEA, INDC(NDS)-0833, 2021). A site's number counts its element's sites in the structure's order.", "The gradients are those of the magnetic state, whose order, uneven filling of the orbitals or slight distortion can give a site a gradient or an asymmetry that the structure's symmetry forbids. Where it makes a site's atoms differ, the largest is given. An NQR line leaves out the hyperfine field of that order, which would split it.", "The remaining notes are on the crystal's structure and ground state.", "r²SCAN can give a metal moments that are too large, or that the real one lacks, and can choose the wrong order."], "caution": "Some of these results are doubtful; see the notes after them.", "structure": {"cell": {"a": 5.199, "b": 9.719, "c": 10.984}, "sites": [["Y", "8i", 0, 0, 0.351], ["Mn", "4a", 0, 0, 0], ["Mn", "8e", 0.25, 0.25, 0], ["Mn", "8f", 0.25, 0.25, 0.25], ["B", "16m", 0, 0.156, 0.1352]], "relaxed_in": "r²SCAN", "starting_structure": "a calculated one from the Open Quantum Materials Database"}, "values": {"sites": {"Y": {"Vzz_1e21_V_per_m2": -5.46, "asymmetry": 0.23}, "Mn1": {"Vzz_1e21_V_per_m2": 5.61, "asymmetry": 0.71, "isotope": "55Mn", "quadrupole_coupling_size_MHz": 44.8, "highest_NQR_line_MHz": 12.4}, "Mn2": {"Vzz_1e21_V_per_m2": 4.69, "asymmetry": 0.3, "isotope": "55Mn", "quadrupole_coupling_size_MHz": 37.4, "highest_NQR_line_MHz": 11.0}, "Mn3": {"Vzz_1e21_V_per_m2": 4.3, "asymmetry": 0.88, "isotope": "55Mn", "quadrupole_coupling_size_MHz": 34.3, "highest_NQR_line_MHz": 9.27}, "B": {"Vzz_1e21_V_per_m2": 0.86, "asymmetry": 0.5, "Vzz_axis": "at 82° to its shortest bond (to Mn)", "isotope": "11B", "quadrupole_coupling_size_MHz": 0.849, "highest_NQR_line_MHz": 0.442}}}, "ground_state": {"method": "r²SCAN", "program": "dft", "energy_above_hull_meV_per_atom": 89, "magnetic_order": "ferromagnetic"}, "notes_on_the_results": {"notes": ["By Löwdin's projections, B's p orbital along the axis of Vzz holds 0.90 electrons, and the two across it 0.98 each on average. These counts move charge from anions to cations, so they compare only between sites with like neighbours, and to about 0.03 electron. In our tests an imbalance of under 0.2 electron followed the gradient poorly.", "At Y, Mn1, Mn2 and Mn3, a coarser mesh of k-points may change the gradient by up to a quarter, or by 0.04 × 10²¹ V/m² where it is small.", "Where the asymmetry is near 1, Vzz's sign and axis say little."]}, "run_times": {"this_property": ["r²SCAN single point with electric field gradients, 2 runs (11 atoms, spin-polarised): 29 s (768 k-points) and 56 s (1,372 k-points) on 16 vCPUs.", "r²SCAN single point (11 atoms, 768 k-points, spin-polarised): 35 s on 16 vCPUs (AMD EPYC).", "Together these used 32 vCPU-minutes."]}}